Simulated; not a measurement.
{"series": "Ions by the loss of CO from M(CO)2(NH3), in the gas", "what_changes": "the central atom, M", "about": "These values are gathered from the members' own records, and the series may have further members that aren't given here. A pair of members is compared in the methods that have both. The methods disagree on it if two put it in opposite orders, each by more than any stated margin, and it's otherwise too close to tell if one is within that margin. Signs are counted likewise. A percentage is null where the mean size is within the margin. Agreement between methods doesn't show that they're right.", "quantities": [{"quantity": "the threshold at 0 K of dissociative ionisation, in eV", "methods_and_checks": ["A threshold is the least energy that an electron has to bring for the parts at rest, with no barrier or resonance calculated, and a negative one means that the step gives out energy. Single points in PySCF, in a triple-zeta basis with diffuse functions (quadruple zeta for CCSD(T)), on ωB97X-D3(BJ) structures, with a shared spin–orbit shift and, unless the value is vertical, zero-point energy. A member may never have been made. Each ion has the lowest form that any start reached. Other isomers weren't searched for, and may lie lower. The check that follows covers only the members that are marked as within it. On 16 measured thresholds of dissociative ionisation (of halomethanes, three hydrides and three carbonyls), ωB97M-V is off by a mean of 0.25 eV (2.1%), which passes the limit of 3% that was set beforehand, as do its trends."], "agreement": {"margin": 0.05, "all methods": {"on_each_pair's_order": {"agree": 5, "disagree": 0, "too_close_to_tell": 1}}, "PBE0-D3(BJ) against ωB97M-V": {"on_each_pair's_order": {"agree": 5, "disagree": 0, "too_close_to_tell": 1}, "mean_difference": 0.478, "mean_absolute_difference_as_percent_of_the_mean_size": 6.2}, "r²SCAN-D4 against ωB97M-V": {"on_each_pair's_order": {"agree": 5, "disagree": 0, "too_close_to_tell": 1}, "mean_difference": 0.795, "mean_absolute_difference_as_percent_of_the_mean_size": 10.3}, "B2GP-PLYP-D3(BJ) against ωB97M-V": {"on_each_pair's_order": {"agree": 5, "disagree": 0, "too_close_to_tell": 1}, "mean_difference": 0.73, "mean_absolute_difference_as_percent_of_the_mean_size": 9.4}, "CCSD(T) against ωB97M-V": {"on_each_pair's_order": {"agree": 5, "disagree": 0, "too_close_to_tell": 1}, "mean_difference": 0.348, "mean_absolute_difference_as_percent_of_the_mean_size": 4.5}}}, {"quantity": "the threshold at 0 K of dissociative attachment, with the electron on what remains, in eV"}]}